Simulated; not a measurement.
{"formula": "BaSe", "space_group": "Fm-3m", "property": "the optical frequencies, with the atoms that move in each", "method": {"name": "lattice dynamics at Γ, starting from the crystal as relaxed in AM05", "program": "VASP 6.6.1", "run_in": "AM05", "as_run": ["VASP calculated the vibrations at Γ from displacements in AM05, for the relaxed crystal."], "in_general": "The harmonic frequencies at the zone centre of the primitive cell are calculated in the ground state's own method and magnetic order, for a metal or an insulator. They leave out the longitudinal shift, anharmonicity and the rest of the zone, so they can't show that a crystal is stable. Against 15 or more crystals' measurements, r²SCAN's and HSE06's highest frequency was typically 2 or 3% off, more if soft. Our DFT code gives the force constants, or VASP the forces on displaced atoms, from which our own scripts take them. The scripts impose the crystal's symmetry and the acoustic sum rule, and find the modes."}, "notes": ["VASP calculated the vibrations at Γ from displacements in AM05, for the relaxed crystal."], "values": {"lowest_optical_vibration_at_Γ_in_cm⁻¹": 101, "highest_vibration_at_Γ_without_the_longitudinal_shift_in_cm⁻¹": 101}, "structure": {"cell": {"a": 6.585}, "sites": [["Ba", "4a", 0, 0, 0], ["Se", "4b", 0.5, 0.5, 0.5]], "relaxed_in": "AM05", "starting_structure": "a measured one from the Crystallography Open Database"}, "notes_on_the_results": {"notes": ["Optical vibrations at Γ in cm⁻¹: 101 (×3). Its kinetic energy is 63% Se and 37% Ba. In a polar crystal these are the transverse frequencies.", "Each element's frequency in cm⁻¹, if one of its atoms moved in every primitive cell, all in step, with the other atoms held, as a root mean square over sites and directions: Ba 61 and Se 81. The root mean square of all the frequencies at Γ, with the three acoustic ones as zero, is 72 cm⁻¹."]}, "run_times": {"this_calculation": ["VASP, AM05 forces in one displaced cell for Γ phonons, 2 runs (2 atoms, 6×6×6 k-mesh): 16 to 18 s each on 16 vCPUs (Intel Xeon)."]}}